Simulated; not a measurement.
{"formula": "SrAu2GaAl", "space_group": "P4/nmm", "property": "orbital make-up of the electronic states", "method": {"name": "r²SCAN, with Löwdin's projections of the states", "program": "our DFT code", "known_error": "In our tests on 61 crystals, our DFT code and VASP agreed within 0.05 eV on a centre and 1 point on a share nine times in ten, but another choice of orbitals often changes a share by 10 to 60% of itself, and typically moves a centre by 0.1 eV, or by 0.3 for an early metal's d and 0.7 for a metal's p."}, "notes": ["Our DFT code projects the states on free atoms' orbitals, made orthogonal by Löwdin's method, and our own script averages over energy, so counts and shares are approximate.", "A shell's centre is the mean energy of the middle 80% of its filled states, over all its element's atoms, and its marks are the means around their 10% and 90% points. Its count includes its share of the bonds, so a formally empty shell has one too.", "Energies are from the Fermi level, and states are counted down to −12 eV, or −17 for Ga 4s, Ga 4p and Al 3p. A shell may have gaps between its marks, so its centre is a mean and needn't be a level. Weight in a distant band can pull a mark far out, and the centre too.", "Densities of states are of both spins, and are converged to about 5%, except beside narrow peaks and in dips. Those at the Fermi level are averaged over about 0.1 eV, so beside a steep edge they take in its tail.", "The rest of the states lies in shells that aren't named, such as most elements' outer s, or in no orbital, as between the atoms. Most metals' empty p shells aren't projected on, so their neighbours' counts and shares take in part of that weight.", "The empty d shell of Sr is projected on for the shares, and not for the counts.", "The d shell of Sr is wide enough to take in part of the neighbours' states, so its weight at the Fermi level can be too high.", "These states are calculated without spin–orbit coupling, which would split Au 5d."], "structure": {"origin_choice": 2, "cell": {"a": 4.484, "c": 10.597}, "sites": [["Sr", "2c", 0.25, 0.25, 0.245], ["Au", "2a", 0.75, 0.25, 0], ["Au", "2c", 0.25, 0.25, 0.6258], ["Ga", "2c", 0.25, 0.25, 0.8723], ["Al", "2b", 0.75, 0.25, 0.5]], "relaxed_in": "r²SCAN", "starting_structure": "a calculated one from the Open Quantum Materials Database"}, "values": {"filled_shells": {"Au 5d": {"electrons_per_atom": 9.6, "centre_eV": -5.18, "lower_mark_eV": -6.2, "upper_mark_eV": -3.9}, "Ga 4s": {"electrons_per_atom": 1.5, "centre_eV": -6.34, "lower_mark_eV": -8.8, "upper_mark_eV": -1.3}, "Ga 4p": {"electrons_per_atom": 2.6, "centre_eV": -2.92, "lower_mark_eV": -6.2, "upper_mark_eV": -0.3}, "Al 3p": {"electrons_per_atom": 2.5, "centre_eV": -3.05, "lower_mark_eV": -7.0, "upper_mark_eV": -0.3}}, "states_at_the_fermi_level_per_eV_per_atom": 0.42, "mean_states_per_eV_per_atom_in_ranges_from_the_fermi_level": {"−1.5 to 0 eV": 0.42, "−0.3 to 0 eV": 0.47, "0 to 0.3 eV": 0.38, "0 to 1.5 eV": 0.34}, "shares_at_the_fermi_level_percent": {"Ga 4p": 28, "Sr 4d": 25, "Al 3p": 24, "Au 5d": 9, "Ga 4s": 2, "the rest": 12}, "states_at_the_fermi_level_per_eV_per_atom_of_its_element": {"Sr 4d": 0.51, "Au 5d": 0.094, "Ga 4s": 0.045, "Ga 4p": 0.59, "Al 3p": 0.49}}, "ground_state": {"method": "r²SCAN", "program": "our DFT code", "energy_above_hull_meV_per_atom": 2, "magnetic_order": "none"}, "notes_on_the_results": {"notes": ["Within 1.5 eV of the Fermi level the density of states, per eV and atom and averaged over about 0.1 eV, is highest (0.54) at −0.35 eV. Within 1.5 eV of the Fermi level it is lowest (0.28) at +1.30 eV."]}, "run_times": {"this_property": ["Our DFT code, r²SCAN single point with density of states, 2 runs (10 atoms, 256 k-points, 1,575-point k-mesh for the density of states): 17 s each on 16 vCPUs (AMD EPYC).", "Of these, the runs added for the analysis of the shells (methods run: r²SCAN) used 4.5 vCPU-minutes.", "Of these, the runs added for the analysis of the Fermi level (methods run: r²SCAN) used 4.5 vCPU-minutes.", "A calculation may also rest on runs that weren't added for it."]}}